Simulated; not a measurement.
{"formula": "Zr2CrNi9", "space_group": "P4/mmm", "property": "plasma frequency and Fermi velocity", "method": {"name": "r²SCAN", "program": "The DFT code and BoltzTraP2 26.3.1", "known_error": "In our tests on 28 metals, its plasma frequencies missed the measured ones by 13% in the median and were mostly too high, most of all in the magnets Fe and FeSn, at 1.7 and 2.6 times the measured."}, "notes": ["BoltzTraP2 interpolated the bands from 2223 irreducible k-points. The sums over the Fermi surface are at 300 K, without spin–orbit coupling. The plasma frequency is Drude's, unscreened. All electrons are taken to have one mean free path λ, which isn't calculated. Correlations that make electrons heavier are left out.", "These are the figures of the magnetic order that is given, and can change much with that order.", "The remaining notes are on the crystal's structure and ground state.", "r²SCAN puts the magnetic metals Cr, Fe and Co too low in energy beside many of their compounds, so one that has been made can seem unstable, most of all where that element is among its competing phases.", "r²SCAN can give a metal moments that are too large, or that the real one lacks, and can choose the wrong order."], "structure": {"cell": {"a": 3.671, "c": 10.896}, "sites": [["Zr", "2g", 0, 0, 0.3265], ["Cr", "1a", 0, 0, 0], ["Ni", "1c", 0.5, 0.5, 0], ["Ni", "2e", 0, 0.5, 0.5], ["Ni", "2h", 0.5, 0.5, 0.3289], ["Ni", "4i", 0, 0.5, 0.1557]], "relaxed_in": "r²SCAN", "starting_structure": "a calculated one from the Alexandria database"}, "values": {"plasma_frequency_eV": 2.67, "rms_fermi_velocity_1e5_m_per_s": 2.07, "resistivity_times_mean_free_path_1e-16_ohm_m2": 23.5, "lowest_plasma_frequency_eV": 2.17, "highest_plasma_frequency_eV": 2.89, "resistivity_times_mean_free_path_along_best_axis_1e-16_ohm_m2": 19.1, "resistivity_times_mean_free_path_along_worst_axis_1e-16_ohm_m2": 43.9, "spin_polarisation_of_current_percent": -17}, "ground_state": {"method": "r²SCAN", "program": "dft", "energy_above_hull_meV_per_atom": 61, "magnetic_order": "ferromagnetic"}, "notes_on_the_results": {"notes": ["The plasma frequency is 2.89 eV in the ab plane and 2.17 along c, with a root mean square of 2.67.", "The resistivity times λ is 19.1 × 10⁻¹⁶ Ω m² in the ab plane and 43.9 along c, with a harmonic mean of 23.5.", "The mean plasma frequency is 1.72 eV for the majority spin and 2.04 eV for the minority spin, which add in squares. In these sums the two spins have 0.74 and 0.03 states per eV and atom, with root-mean-square velocities of 1.37 and 7.73 × 10⁵ m/s. With one relaxation time, the current's spin polarisation is 17%, in favour of the minority spin."]}, "run_times": {"this_property": ["r²SCAN single point with band energies, 16 runs (12 atoms, 1,024 k-points, spin-polarised): from 16 s (bands at 60 k-points) to 1.8 min (bands at 296 k-points) on 16 vCPUs, summing to 15 min.", "BoltzTraP2, band interpolation and Boltzmann transport, 5 runs (12 atoms): from 10 s (19 bands, 60 irreducible k-points) to 46 s (22 bands, 2,223 irreducible k-points) on 4 vCPUs (AMD EPYC), summing to 1.8 min.", "Together these used 4.0 vCPU-hours."]}}